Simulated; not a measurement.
{"material": "amorphous Al₅₈Zr₃₅Hf₇ oxide", "nominal_atomic_percent": {"Al": 21.4, "Hf": 2.58, "O": 63.1, "Zr": 12.92}, "how_its_cells_were_made": "The learned potential PET-MAD-S 1.6 cooled 6 melts of about 101 atoms (starting temperature 3400 to 4200 K) at 74 to 93 K/ps, with its pressure corrected to DFT's, to 45% of their starting temperature, and then to 300 K in a few ps. VASP, in r²SCAN+rVV10 without spin, then relaxed each glass's atoms and volume at 0 K. Springs kept the hot anions from pairing. So fast a quench leaves more disorder than a real glass has, and the composition may really crystallise or unmix.", "cell": "Number 4 of 6. One cell's values scatter about the glass's.", "atoms_in_the_cell": {"Al": 22, "Hf": 2, "O": 63, "Zr": 13}, "structure": {"method": "A learned potential's quench, last relaxed in r²SCAN+rVV10 by our DFT code.", "cubic_cell_side_angstrom": 10.462, "positions_angstrom": {"Al": [[6.11, 2.26, 8.57], [5.82, 6.94, 10.06], [9.49, 4.29, 6.94], [3.86, 4.96, 4.6], [7.94, 7.97, 7.88], [1.03, 6.19, 5.25], [7.98, 3.95, 2.22], [8.89, 7.87, 0.25], [8.99, 1.44, 3.85], [10.03, 2.8, 0.99], [0.77, 0.9, 9.87], [7.95, 4.96, 9.64], [7.7, 6.74, 3.18], [10.39, 10.0, 1.88], [8.94, 1.47, 8.45], [7.08, 4.09, 4.94], [5.57, 3.79, 0.55], [0.43, 5.22, 9.71], [3.02, 3.39, 8.97], [1.1, 3.58, 4.33], [4.46, 6.93, 2.31], [2.33, 1.18, 2.44]], "Hf": [[0.46, 6.67, 2.18], [4.71, 9.03, 7.74]], "O": [[9.14, 8.0, 6.64], [8.92, 9.4, 1.18], [1.87, 4.81, 8.76], [4.42, 7.4, 0.6], [3.56, 8.11, 3.22], [0.74, 4.13, 0.65], [4.89, 6.83, 8.34], [7.51, 2.43, 4.56], [7.86, 4.79, 6.36], [4.66, 0.26, 6.56], [4.13, 9.68, 9.52], [6.34, 5.35, 0.2], [9.21, 2.75, 2.55], [5.02, 1.96, 4.64], [2.32, 7.75, 8.88], [0.01, 2.23, 4.72], [10.36, 6.74, 10.44], [10.3, 0.36, 8.18], [0.25, 4.64, 5.7], [10.09, 10.42, 3.53], [7.29, 1.02, 8.09], [5.51, 4.94, 5.29], [6.88, 3.86, 8.73], [2.2, 6.32, 1.21], [0.24, 7.36, 4.18], [9.12, 8.49, 9.06], [6.13, 7.27, 2.67], [2.87, 3.53, 4.94], [9.51, 2.56, 7.19], [2.21, 1.97, 9.84], [3.59, 8.3, 6.33], [9.67, 1.93, 9.96], [7.33, 6.41, 8.58], [6.3, 3.43, 2.15], [7.65, 0.66, 2.77], [1.15, 9.64, 9.81], [5.92, 2.15, 10.38], [2.81, 6.04, 5.48], [7.83, 5.05, 3.61], [9.51, 4.87, 8.64], [2.62, 0.44, 4.04], [8.62, 4.15, 0.61], [5.5, 10.44, 1.48], [3.89, 2.12, 1.89], [7.05, 8.07, 0.2], [4.01, 4.37, 7.54], [8.87, 6.77, 1.87], [8.63, 0.34, 5.53], [5.98, 2.73, 6.76], [4.31, 2.07, 8.54], [0.6, 1.07, 1.29], [0.81, 9.61, 6.19], [6.6, 8.91, 7.27], [3.87, 4.05, 0.04], [1.66, 2.82, 2.76], [0.99, 6.89, 6.95], [8.03, 8.32, 3.86], [2.07, 2.02, 7.05], [2.87, 10.33, 1.27], [4.06, 5.26, 2.86], [0.97, 8.57, 1.81], [1.2, 5.16, 3.4], [5.77, 10.06, 4.2]], "Zr": [[6.66, 0.84, 5.86], [3.92, 2.34, 6.3], [2.57, 8.47, 0.39], [2.57, 4.27, 1.69], [9.6, 8.94, 4.94], [0.46, 8.64, 8.04], [6.99, 9.28, 2.09], [5.76, 1.53, 2.85], [6.0, 5.08, 7.38], [0.47, 1.17, 6.34], [2.84, 6.29, 7.57], [3.83, 9.45, 4.6], [4.11, 0.99, 0.03]]}}, "density": {"method": "The volume that VASP's r²SCAN+rVV10 gave after the learned potential's quench.", "known_error": "It was 4% from the measured density (root mean square) in 45 oxide glasses and dense films.", "g_per_cm3": 4.56}, "thermal_conductivity": {"method": "Calculated by the harmonic theory of Allen and Feldman, in r²SCAN+rVV10 without spin, by our plane-wave PAW DFT code. That relaxed the cell's atoms again at its volume, to 0.003 eV/Å, and found its force constants by perturbation theory, at 500 eV and Γ. They were interpolated to 4×4×4 wavevectors, with the long-ranged forces of the Born charges. A mode's diffusivity sums its couplings to the others by the heat flux, and we gave that sum's delta function a Gaussian's standard deviation of 1.4 meV, which is four spacings of the lower half of the modes. The modes have Bose–Einstein statistics, and the structure is frozen at every temperature. Anharmonicity, the long free paths of sound waves, any electrons' heat and a film's interfaces are left out.", "known_error": "It usually reads low, and it failed its check on films. For about 55 bulk oxide glasses at room temperature, it gave a median 0.8 of the measured value, and 0.65 to 1.1 for eight in ten. About a quarter of those were measured as diffusivities, which we multiplied by our own heat capacities. For 19 oxide and nitride films the median was 0.8 too, but that range was 0.5 to 1.6, and it predicted the changes between one laboratory's films no better than assuming none. In–Zn and In–Ga–Zn oxides read 0.45 to 0.75, and no oxide of Hf or Zr could be checked. Other temperatures are nearly unchecked, and the cold values can be much lower still, as Si₃N₄'s was at 100 K.", "at_300_k_w_per_m_k": 1.12, "along_x_y_and_z_at_300_k_w_per_m_k": [1.19, 1.02, 1.16], "by_temperature_w_per_m_k": {"100 K": 0.456, "150 K": 0.701, "200 K": 0.887, "250 K": 1.02, "300 K": 1.12, "400 K": 1.25, "500 K": 1.32, "600 K": 1.37}}, "dielectric_response": {"method": "Perturbation theory in r²SCAN+rVV10 by our DFT code, on a shifted 2×2×2 mesh, with the ions' part from the harmonic modes at Γ. One soft mode can dominate that part in a cell.", "known_error": "These weren't themselves checked against measurements. In 356 oxide cells both constants were a median 2% above those of a method in VASP, whose static constant erred by about 25% against measured oxides. That one was 1.6 to 1.8 times too high for five of nine films with much La or Zr, and only 0.4 to 0.6 of the four highest measured constants, those of Nb₂O₅, SrTa₂O₆, LaLuO₃ and a bismuth borate.", "electronic_dielectric_constant": 3.66, "static_dielectric_constant": 14.1, "mean_born_charges_e": {"Al": 2.95, "Hf": 4.44, "O": -2.15, "Zr": 4.76}}, "run_times": ["r²SCAN+rVV10 relaxation, perturbation theory with a field and Allen–Feldman sums in our DFT code (100 atoms): 331 s on 16 vCPUs (AMD EPYC)."]}